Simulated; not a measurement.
{"formula": "La3Al4Si6", "space_group": "P-3m1", "property": "electric field gradients and quadrupole couplings", "method": {"name": "r²SCAN", "program": "dft", "known_error": "In our tests on 74 crystals, 83 quadrupole couplings of various elements lay typically 10% from the measured ones, and within 25% four times in five, though small ones can be far off."}, "notes": ["The gradients are for atoms at rest. Vzz is the tensor's principal value of largest size. A coupling is the size of eQVzz/h, for the isotope's tabulated quadrupole moment Q (Stone, IAEA, INDC(NDS)-0833, 2021). A site's number counts its element's sites in the structure's order."], "structure": {"cell": {"a": 4.193, "c": 18.582}, "sites": [["La", "1a", 0, 0, 0], ["La", "2c", 0, 0, 0.3868], ["Al", "2d", "1/3", "2/3", 0.1406], ["Al", "2d", "1/3", "2/3", 0.7587], ["Si", "2d", "1/3", "2/3", 0.2775], ["Si", "2d", "1/3", "2/3", 0.503], ["Si", "2d", "1/3", "2/3", 0.8955]], "relaxed_in": "r²SCAN", "starting_structure": "a calculated one from the Materials Project"}, "values": {"sites": {"La1": {"Vzz_1e21_V_per_m2": -0.62, "asymmetry": 0.0, "isotope": "139La", "quadrupole_coupling_size_MHz": 3.1, "highest_NQR_line_MHz": 0.665}, "La2": {"Vzz_1e21_V_per_m2": -0.56, "asymmetry": 0.0, "isotope": "139La", "quadrupole_coupling_size_MHz": 2.78, "highest_NQR_line_MHz": 0.597}, "Al1": {"Vzz_1e21_V_per_m2": -0.28, "asymmetry": 0.0, "Vzz_axis": "along c (towards a neighbouring Si)", "isotope": "27Al", "quadrupole_coupling_size_MHz": 1.0, "highest_NQR_line_MHz": 0.3}, "Al2": {"Vzz_1e21_V_per_m2": -0.1, "asymmetry": 0.0, "Vzz_axis": "along c (towards a neighbouring Si)", "isotope": "27Al", "quadrupole_coupling_size_MHz": 0.368, "highest_NQR_line_MHz": 0.111}, "Si1": {"Vzz_1e21_V_per_m2": -0.36, "asymmetry": 0.0}, "Si2": {"Vzz_1e21_V_per_m2": -3.4, "asymmetry": 0.0}, "Si3": {"Vzz_1e21_V_per_m2": -0.72, "asymmetry": 0.0}}}, "ground_state": {"method": "r²SCAN", "program": "dft", "energy_above_hull_meV_per_atom": 1, "magnetic_order": "none"}, "notes_on_the_results": {"notes": ["By Löwdin's projections, Al1's p orbital along the axis of Vzz holds 0.66 electrons, and the two across it 0.63 each on average; Al2's p orbital along the axis of Vzz holds 0.65 electrons, and the two across it 0.63 each on average. These counts move charge from anions to cations, so they compare only between sites with like neighbours, and to about 0.03 electron. In our tests an imbalance of under 0.2 electron followed the gradient poorly.", "At La1, La2, Si1, Si2 and Si3, a coarser mesh of k-points may change the gradient by up to a quarter, or by 0.04 × 10²¹ V/m² where it is small."]}, "run_times": {"this_property": ["r²SCAN single point with electric field gradients, 2 runs (13 atoms): 8 s (441 k-points) and 9 s (900 k-points) on 16 vCPUs (AMD EPYC).", "r²SCAN single point (13 atoms, 441 k-points): 8 s on 16 vCPUs (AMD EPYC).", "Together these used 6.7 vCPU-minutes."]}}